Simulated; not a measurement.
{"formula": "MnRh2Al8", "space_group": "Immm", "property": "orbital make-up of the electronic states", "method": {"name": "r²SCAN, with Löwdin's projections of the states", "program": "our DFT code", "known_error": "In our tests on 61 crystals, our DFT code and VASP agreed within 0.05 eV on a centre and 1 point on a share nine times in ten, but another choice of orbitals often changes a share by 10 to 60% of itself, and typically moves a centre by 0.1 eV, or by 0.3 for an early metal's d and 0.7 for a metal's p."}, "notes": ["Our DFT code projects the states on free atoms' orbitals, made orthogonal by Löwdin's method, and our own script averages over energy, so counts and shares are approximate.", "A shell's centre is the mean energy of the middle 80% of its filled states, over all its element's atoms, and its marks are the means around their 10% and 90% points. Its count includes its share of the bonds, so a formally empty shell has one too.", "Energies are from the Fermi level, and states are counted down to −12 eV, or −17 for Al 3p. A shell may have gaps between its marks, so its centre is a mean and needn't be a level. Weight in a distant band can pull a mark far out, and the centre too.", "Densities of states are of both spins, and are converged to about 5%, except beside narrow peaks and in dips. Those at the Fermi level are averaged over about 0.1 eV, so beside a steep edge they take in its tail.", "The rest of the states lies in shells that aren't named, such as most elements' outer s, or in no orbital, as between the atoms. Most metals' empty p shells aren't projected on, so their neighbours' counts and shares take in part of that weight.", "The remaining notes are on the crystal's structure and ground state.", "r²SCAN can give a metal moments that are too large, or that the real one lacks, and can choose the wrong order."], "structure": {"cell": {"a": 3.956, "b": 7.33, "c": 11.187}, "sites": [["Mn", "2a", 0, 0, 0], ["Rh", "4i", 0, 0, 0.3031], ["Al", "4h", 0, 0.1907, 0.5], ["Al", "4j", 0.5, 0, 0.148], ["Al", "8l", 0, 0.2755, 0.1586]], "relaxed_in": "r²SCAN", "starting_structure": "a calculated one from the Alexandria database"}, "values": {"filled_shells": {"Mn 3d": {"electrons_per_atom": 6.0, "centre_eV": -2.28, "lower_mark_eV": -4.1, "upper_mark_eV": -0.8}, "Rh 4d": {"electrons_per_atom": 8.5, "centre_eV": -3.5, "lower_mark_eV": -5.5, "upper_mark_eV": -1.7}, "Al 3p": {"electrons_per_atom": 2.2, "centre_eV": -4.32, "lower_mark_eV": -8.5, "upper_mark_eV": -1.0}}, "states_at_the_fermi_level_per_eV_per_atom": 0.2, "mean_states_per_eV_per_atom_in_ranges_from_the_fermi_level": {"−1.5 to 0 eV": 0.38, "−0.3 to 0 eV": 0.23, "0 to 0.3 eV": 0.17, "0 to 1.5 eV": 0.31}, "shares_at_the_fermi_level_percent": {"Al 3p": 52, "Rh 4d": 19, "Mn 3d": 14, "the rest": 14}, "states_at_the_fermi_level_per_eV_per_atom_of_its_element": {"Mn 3d": 0.32, "Rh 4d": 0.22, "Al 3p": 0.15}}, "ground_state": {"method": "r²SCAN", "program": "our DFT code", "energy_above_hull_meV_per_atom": 25, "magnetic_order": "antiferromagnetic"}, "notes_on_the_results": {"notes": ["Within 1.5 eV of the Fermi level the density of states, per eV and atom and averaged over about 0.1 eV, is highest (0.54) at the upper end of that range. Within 1.5 eV of the Fermi level it is lowest (0.14) at +0.30 eV."]}, "run_times": {"this_property": ["Our DFT code, r²SCAN single point with density of states (22 atoms, 10×10×10 k-mesh, 17×17×17 k-mesh for the density of states, spin-polarised): 4.6 min on 16 vCPUs (AMD EPYC)."]}}